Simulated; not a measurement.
{"formula": "BaCaBiAmO6", "space_group": "P-1", "property": "orbital make-up of the electronic states", "method": {"name": "r²SCAN, with Löwdin's projections of the states", "program": "our DFT code", "known_error": "In our tests on 61 crystals, our DFT code and VASP agreed within 0.05 eV on a centre and 1 point on a share nine times in ten, but another choice of orbitals often changes a share by 10 to 60% of itself, and typically moves a centre by 0.1 eV, or by 0.3 for an early metal's d and 0.7 for a metal's p."}, "notes": ["Our DFT code projects the states on free atoms' orbitals, made orthogonal by Löwdin's method, and our own script averages over energy, so counts and shares are approximate.", "A shell's centre is the mean energy of the middle 80% of its filled states, over all its element's atoms, and its marks are the means around their 10% and 90% points. Its count includes its share of the bonds, so a formally empty shell has one too.", "What a shell has below the lowest energy that is counted, as in the 2s bands of N, O and F, is left out, so its count can be short.", "Energies are from the valence-band top, and states are counted down to −12 eV, or −17 for Ba 5p and Bi 6s. A shell may have gaps between its marks, so its centre is a mean and needn't be a level. Weight in a distant band can pull a mark far out, and the centre too.", "In reality the 5f states of Am are much changed by spin–orbit coupling and by correlation, which are left out, so their figures are only a rough guide.", "The shares of the highest filled and the lowest empty state are means over any states that are degenerate with them. Those within 0.3 eV can differ, since a flatter band nearby can outweigh that state.", "The rest of the states lies in shells that aren't named, such as most elements' outer s, or in no orbital, as between the atoms. Most metals' empty p shells aren't projected on, so their neighbours' counts and shares take in part of that weight.", "The empty d shells of Ba and Ca are projected on for the shares, and not for the counts.", "The d shells of Ba, Ca and Am are wide enough to take in part of the neighbours' states, so their weight in the filled states can be too high.", "These states are calculated without spin–orbit coupling, which would split Ba 5p and Bi 6p.", "The remaining notes are on the crystal's structure and ground state.", "Nearly all the compounds of Am from which the hull is built are copies of like elements' compounds, so a missing competing phase is likelier than usual.", "A partly filled 5f shell has several states in r²SCAN, and a calculation can end in one that is up to 0.1 eV per atom above the lowest, with another gap and another ranking of the magnetic orders. In our tests against measurement, r²SCAN bound trivalent americium too weakly, by about 0.8 eV for each Am atom, and tetravalent by 0.4. So it can make americium divalent where it really isn't.", "The ground state's moments on americium are the spins alone, without the orbital moments that spin–orbit coupling brings. In trivalent americium, the usual kind, the orbital moment cancels the spin, so americium may really have no moment.", "r²SCAN puts the filled 5f levels of americium too high and the empty ones too low, so the real gap may be much wider than r²SCAN's, as it was by 1.5 to 2 eV in our tests of three dioxides.", "With spin–orbit coupling a gap in r²SCAN is usually too narrow, so it needn't be nearer the real one than the gap without.", "r²SCAN can choose the wrong magnetic order, or give one to a crystal that really has none."], "caution": "The crystal's structure or ground state is in some doubt; see the notes after the results.", "values": {"filled_shells": {"Ba 5p": {"electrons_per_atom": 5.9, "centre_eV": -11.34, "lower_mark_eV": -11.5, "upper_mark_eV": -10.1}, "Bi 6s": {"electrons_per_atom": 1.7, "centre_eV": -8.43, "lower_mark_eV": -10.7, "upper_mark_eV": -0.4}, "Bi 6p": {"electrons_per_atom": 1.3, "centre_eV": -4.22, "lower_mark_eV": -4.9, "upper_mark_eV": -2.7}, "Am 6d": {"electrons_per_atom": 1.6, "centre_eV": -3.48, "lower_mark_eV": -5.9, "upper_mark_eV": -2.3}, "Am 5f": {"electrons_per_atom": 5.9, "centre_eV": -1.29, "lower_mark_eV": -3.0, "upper_mark_eV": -0.3}, "O 2p": {"electrons_per_atom": 4.9, "centre_eV": -2.59, "lower_mark_eV": -4.3, "upper_mark_eV": -1.3}}, "shares_within_0.3_eV_of_the_valence_band_top_percent": {"O 2p": 46, "Am 5f": 36, "Bi 6s": 10, "Am 6d": 1, "Ca 3d": 1, "Ba 5d": 1, "the rest": 5}, "shares_within_0.3_eV_of_the_conduction_band_bottom_percent": {"Am 5f": 60, "O 2p": 30, "Bi 6p": 3, "Bi 6s": 1, "Ca 3d": 1, "the rest": 5}, "shares_of_the_highest_filled_state_percent": {"O 2p": 61, "Bi 6s": 18, "Am 5f": 10, "Ca 3d": 1, "Ba 5d": 1, "the rest": 9}, "shares_of_the_lowest_empty_state_percent": {"Am 5f": 65, "O 2p": 23, "Bi 6p": 5, "Ca 3d": 1, "Ba 5d": 1, "the rest": 6}}, "structure": {"cell": {"a": 6.014, "b": 6.063, "c": 8.666, "alpha": 89.98, "beta": 90.28, "gamma": 90.39}, "sites": [["Ba", "2i", 0.008, 0.5301, 0.7501], ["Ca", "2i", 0.5066, 0.0286, 0.751], ["Bi", "1a", 0, 0, 0], ["Bi", "1h", 0.5, 0.5, 0.5], ["Am", "1b", 0, 0, 0.5], ["Am", "1e", 0.5, 0.5, 0], ["O", "2i", 0.1047, -0.0088, 0.2598], ["O", "2i", 0.2024, 0.3175, 0.9853], ["O", "2i", 0.1815, 0.2963, 0.5223], ["O", "2i", 0.3223, 0.8007, 0.9365], ["O", "2i", 0.2984, 0.8201, 0.5644], ["O", "2i", 0.4428, 0.58, 0.2403]], "relaxed_in": "r²SCAN", "starting_structure": "a guess, made by putting other elements into another crystal's structure, with its cell estimated from like compounds, by learned potentials and a fit to DFT's volumes"}, "ground_state": {"method": "r²SCAN", "program": "our DFT code", "energy_above_hull_meV_per_atom": 62, "magnetic_order": "antiferromagnetic"}, "notes_on_the_results": {"notes": ["The highest energy at which Ba 5p holds most of the states is −11.12 eV, and the next band begins 1.25 eV above that.", "The remaining notes are on the crystal's structure and ground state.", "The ground state's band edges weren't searched for again with spin–orbit coupling, so its gap with that may be too wide."]}, "run_times": {"this_property": ["Our DFT code, r²SCAN single point with density of states, 2 runs (40 atoms, 36 k-points, 324-point k-mesh for the density of states, spin-polarised): 2.7 to 7.0 min each on 16 vCPUs.", "Of these, the runs added for the analysis of the shells (methods run: r²SCAN) used 1.9 vCPU-hours.", "Of these, the runs added for the analysis of the band edges (methods run: r²SCAN) used 43 vCPU-minutes.", "A calculation may also rest on runs that weren't added for it."]}}